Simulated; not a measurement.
{"formula": "CaMg3Zn3", "space_group": "P6_3/m", "property": "electric field gradients and quadrupole couplings", "method": {"name": "r²SCAN", "program": "dft", "known_error": "In our tests on 74 crystals, 83 quadrupole couplings of various elements lay typically 10% from the measured ones, and within 25% four times in five, though small ones can be far off."}, "notes": ["The gradients are for atoms at rest. Vzz is the tensor's principal value of largest size. A coupling is the size of eQVzz/h, for the isotope's tabulated quadrupole moment Q (Stone, IAEA, INDC(NDS)-0833, 2021)."], "caution": "Some of these results are doubtful; see the notes after them.", "values": {"sites": {"Ca": {"Vzz_1e21_V_per_m2": -0.95, "asymmetry": 0.0, "isotope": "43Ca", "quadrupole_coupling_size_MHz": 0.938, "highest_NQR_line_MHz": 0.201}, "Mg": {"Vzz_1e21_V_per_m2": 0.31, "asymmetry": 0.51, "isotope": "25Mg", "quadrupole_coupling_size_MHz": 1.48, "highest_NQR_line_MHz": 0.426}, "Zn": {"Vzz_1e21_V_per_m2": 4.97, "asymmetry": 0.64, "Vzz_axis": "at right angles to c", "isotope": "67Zn", "quadrupole_coupling_size_MHz": 14.6, "highest_NQR_line_MHz": 4.11}}}, "structure": {"cell": {"a": 8.478, "c": 4.608}, "sites": [["Ca", "2c", "1/3", "2/3", 0.25], ["Mg", "6h", 0.2547, 0.0239, 0.25], ["Zn", "6h", 0.4696, 0.4008, 0.25]], "relaxed_in": "r²SCAN", "starting_structure": "a calculated one from the Alexandria database"}, "ground_state": {"method": "r²SCAN", "program": "dft", "energy_above_hull_meV_per_atom": 65, "magnetic_order": "none"}, "notes_on_the_results": {"notes": ["At Ca and Mg, a coarser mesh of k-points may change the gradient by up to a quarter, or by 0.04 × 10²¹ V/m² where it is small."]}, "run_times": {"this_property": ["r²SCAN single point with electric field gradients, 2 runs (14 atoms): 7 s (396 k-points) and 14 s (896 k-points) on 16 vCPUs (AMD EPYC)."]}}